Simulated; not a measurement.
{"series": "N going under RuAl(100)", "what_changes": "the coverage", "about": "These values are gathered from the members' own records, and the series may have further members that aren't given here. A pair of members is compared in the methods that have both. The methods disagree on it if two put it in opposite orders, each by more than any stated margin, and it's otherwise too close to tell if one is within that margin. Signs are counted likewise. A percentage is null where the mean size is within the margin. Agreement between methods doesn't show that they're right.", "quantities": [{"quantity": "the shallow state's energy over that on the face, in eV", "methods_and_checks": ["Plane-wave PAW DFT in VASP 6.6.1, with its usual datasets at 450 eV. rev-vdW-DF2 made the structures, from the proposals of the learned potential PET-MAD. RPBE, BEEF-vdW and r²SCAN+rVV10 are single points on those, with all lengths scaled to each one's own lattice. The face is an ideal one, in a small cell with no other defect, and energies are electronic unless they say otherwise. The shallow zone is the first 2 to 3 Å under the face, and the deep one the next as many. The values are for one atom going under, while any others stay on the face. Our check against measurements, mostly quoted ones, had only lone atoms in pure metals, with no halogen and only two on a lattice site. It added the interstitials' zero-point energies. For the deepest H's energy against the enthalpy of solution in the bulk, in 14 cases (H), rev-vdW-DF2 was off by a mean 0.11 eV (24% of their mean size), and by 21% in the changes between them, which met our mark. The first figure is 42% in RPBE, 52% in BEEF-vdW and 23% in r²SCAN+rVV10. For the face's state against the deepest, beside the enthalpy of segregation, in 15 cases (C, S, Si and H), rev-vdW-DF2 was off by a mean 0.29 eV (23% of their mean size), and by 56% in the changes between them, which missed our mark. The first figure is 25% in RPBE, 25% in BEEF-vdW and 30% in r²SCAN+rVV10. Those on a lattice site were off by 0.70 eV (50%) and 0.75 eV (79%), against measurements that we had marked beforehand as weak. For the barriers against measured ones, most of which are of diffusion in the bulk and were set beside the inner hop's, in 15 cases (C, H, N and O), rev-vdW-DF2 was off by a mean 0.24 eV (18% of their mean size), and by 34% in the changes between them, which missed our mark. The first figure is 17% in RPBE, 19% in BEEF-vdW and 19% in r²SCAN+rVV10."], "members": [{"member": "1.4 on each nm²", "rev-vdW-DF2": 1.76, "RPBE": 1.91, "BEEF-vdW": 1.96, "r²SCAN+rVV10": 1.91}, {"member": "5.6 on each nm²", "note": "The shallow state isn't the lowest that was found. A structure with a further guest on another site lies 0.05 eV lower, in rev-vdW-DF2 on the structures' mesh, and such structures weren't sought for themselves. The top before the deep state has a minimum on its outer side that lies 0.29 eV under that side's state, so the barrier from there is that much higher.", "rev-vdW-DF2": 1.35, "RPBE": 1.52, "BEEF-vdW": 1.54, "r²SCAN+rVV10": 1.45}, {"member": "9.8 on each nm²", "rev-vdW-DF2": 1.21, "RPBE": 1.42, "BEEF-vdW": 1.43, "r²SCAN+rVV10": 1.39}], "agreement": {"margin": 0.05, "all methods": {"on_each_member's_sign": {"agree": 3, "disagree": 0}, "on_each_pair's_order": {"agree": 3, "disagree": 0}}, "RPBE against rev-vdW-DF2": {"on_each_member's_sign": {"agree": 3, "disagree": 0}, "on_each_pair's_order": {"agree": 3, "disagree": 0}, "mean_difference": 0.177, "mean_absolute_difference_as_percent_of_the_mean_size": 12.3, "mean_absolute_difference_in_changes_between_members_as_percent_of_their_mean_size": 10.9}, "BEEF-vdW against rev-vdW-DF2": {"on_each_member's_sign": {"agree": 3, "disagree": 0}, "on_each_pair's_order": {"agree": 3, "disagree": 0}, "mean_difference": 0.203, "mean_absolute_difference_as_percent_of_the_mean_size": 14.1, "mean_absolute_difference_in_changes_between_members_as_percent_of_their_mean_size": 5.5}, "r²SCAN+rVV10 against rev-vdW-DF2": {"on_each_member's_sign": {"agree": 3, "disagree": 0}, "on_each_pair's_order": {"agree": 3, "disagree": 0}, "mean_difference": 0.143, "mean_absolute_difference_as_percent_of_the_mean_size": 10.0, "mean_absolute_difference_in_changes_between_members_as_percent_of_their_mean_size": 14.5}}}, {"quantity": "the deep state's energy over that on the face, in eV", "methods_and_checks": ["Plane-wave PAW DFT in VASP 6.6.1, with its usual datasets at 450 eV. rev-vdW-DF2 made the structures, from the proposals of the learned potential PET-MAD. RPBE, BEEF-vdW and r²SCAN+rVV10 are single points on those, with all lengths scaled to each one's own lattice. The face is an ideal one, in a small cell with no other defect, and energies are electronic unless they say otherwise. The shallow zone is the first 2 to 3 Å under the face, and the deep one the next as many. The values are for one atom going under, while any others stay on the face. Our check against measurements, mostly quoted ones, had only lone atoms in pure metals, with no halogen and only two on a lattice site. It added the interstitials' zero-point energies. For the deepest H's energy against the enthalpy of solution in the bulk, in 14 cases (H), rev-vdW-DF2 was off by a mean 0.11 eV (24% of their mean size), and by 21% in the changes between them, which met our mark. The first figure is 42% in RPBE, 52% in BEEF-vdW and 23% in r²SCAN+rVV10. For the face's state against the deepest, beside the enthalpy of segregation, in 15 cases (C, S, Si and H), rev-vdW-DF2 was off by a mean 0.29 eV (23% of their mean size), and by 56% in the changes between them, which missed our mark. The first figure is 25% in RPBE, 25% in BEEF-vdW and 30% in r²SCAN+rVV10. Those on a lattice site were off by 0.70 eV (50%) and 0.75 eV (79%), against measurements that we had marked beforehand as weak. For the barriers against measured ones, most of which are of diffusion in the bulk and were set beside the inner hop's, in 15 cases (C, H, N and O), rev-vdW-DF2 was off by a mean 0.24 eV (18% of their mean size), and by 34% in the changes between them, which missed our mark. The first figure is 17% in RPBE, 19% in BEEF-vdW and 19% in r²SCAN+rVV10."], "members": [{"member": "1.4 on each nm²", "rev-vdW-DF2": 1.1, "RPBE": 1.22, "BEEF-vdW": 1.26, "r²SCAN+rVV10": 1.06}, {"member": "5.6 on each nm²", "note": "The shallow state isn't the lowest that was found. A structure with a further guest on another site lies 0.05 eV lower, in rev-vdW-DF2 on the structures' mesh, and such structures weren't sought for themselves. The top before the deep state has a minimum on its outer side that lies 0.29 eV under that side's state, so the barrier from there is that much higher.", "rev-vdW-DF2": 1.08, "RPBE": 1.21, "BEEF-vdW": 1.25, "r²SCAN+rVV10": 1.12}, {"member": "9.8 on each nm²", "rev-vdW-DF2": 1.3, "RPBE": 1.47, "BEEF-vdW": 1.51, "r²SCAN+rVV10": 1.46}], "agreement": {"margin": 0.05, "all methods": {"on_each_member's_sign": {"agree": 3, "disagree": 0}, "on_each_pair's_order": {"agree": 2, "disagree": 0, "too_close_to_tell": 1}}, "RPBE against rev-vdW-DF2": {"on_each_member's_sign": {"agree": 3, "disagree": 0}, "on_each_pair's_order": {"agree": 2, "disagree": 0, "too_close_to_tell": 1}, "mean_difference": 0.14, "mean_absolute_difference_as_percent_of_the_mean_size": 12.1, "mean_absolute_difference_in_changes_between_members_as_percent_of_their_mean_size": 22.7}, "BEEF-vdW against rev-vdW-DF2": {"on_each_member's_sign": {"agree": 3, "disagree": 0}, "on_each_pair's_order": {"agree": 2, "disagree": 0, "too_close_to_tell": 1}, "mean_difference": 0.18, "mean_absolute_difference_as_percent_of_the_mean_size": 15.5, "mean_absolute_difference_in_changes_between_members_as_percent_of_their_mean_size": 22.7}, "r²SCAN+rVV10 against rev-vdW-DF2": {"on_each_member's_sign": {"agree": 3, "disagree": 0}, "on_each_pair's_order": {"agree": 2, "disagree": 0, "too_close_to_tell": 1}, "mean_difference": 0.0533, "mean_absolute_difference_as_percent_of_the_mean_size": 6.9, "mean_absolute_difference_in_changes_between_members_as_percent_of_their_mean_size": 90.9}}}, {"quantity": "the barrier from the face to the shallow state, in eV", "methods_and_checks": ["Plane-wave PAW DFT in VASP 6.6.1, with its usual datasets at 450 eV. rev-vdW-DF2 made the structures, from the proposals of the learned potential PET-MAD. RPBE, BEEF-vdW and r²SCAN+rVV10 are single points on those, with all lengths scaled to each one's own lattice. The face is an ideal one, in a small cell with no other defect, and energies are electronic unless they say otherwise. The shallow zone is the first 2 to 3 Å under the face, and the deep one the next as many. The values are for one atom going under, while any others stay on the face. Our check against measurements, mostly quoted ones, had only lone atoms in pure metals, with no halogen and only two on a lattice site. It added the interstitials' zero-point energies. For the deepest H's energy against the enthalpy of solution in the bulk, in 14 cases (H), rev-vdW-DF2 was off by a mean 0.11 eV (24% of their mean size), and by 21% in the changes between them, which met our mark. The first figure is 42% in RPBE, 52% in BEEF-vdW and 23% in r²SCAN+rVV10. For the face's state against the deepest, beside the enthalpy of segregation, in 15 cases (C, S, Si and H), rev-vdW-DF2 was off by a mean 0.29 eV (23% of their mean size), and by 56% in the changes between them, which missed our mark. The first figure is 25% in RPBE, 25% in BEEF-vdW and 30% in r²SCAN+rVV10. Those on a lattice site were off by 0.70 eV (50%) and 0.75 eV (79%), against measurements that we had marked beforehand as weak. For the barriers against measured ones, most of which are of diffusion in the bulk and were set beside the inner hop's, in 15 cases (C, H, N and O), rev-vdW-DF2 was off by a mean 0.24 eV (18% of their mean size), and by 34% in the changes between them, which missed our mark. The first figure is 17% in RPBE, 19% in BEEF-vdW and 19% in r²SCAN+rVV10."], "members": [{"member": "1.4 on each nm²", "rev-vdW-DF2": 2.72, "RPBE": 2.78, "BEEF-vdW": 2.8, "r²SCAN+rVV10": 3.1}, {"member": "5.6 on each nm²", "note": "The shallow state isn't the lowest that was found. A structure with a further guest on another site lies 0.05 eV lower, in rev-vdW-DF2 on the structures' mesh, and such structures weren't sought for themselves. The top before the deep state has a minimum on its outer side that lies 0.29 eV under that side's state, so the barrier from there is that much higher.", "rev-vdW-DF2": 1.65, "RPBE": 1.63, "BEEF-vdW": 1.62, "r²SCAN+rVV10": 1.87}, {"member": "9.8 on each nm²", "rev-vdW-DF2": 3.11, "RPBE": 3.14, "BEEF-vdW": 3.36, "r²SCAN+rVV10": 3.58}], "agreement": {"margin": 0.05, "all methods": {"on_each_member's_sign": {"agree": 3, "disagree": 0}, "on_each_pair's_order": {"agree": 3, "disagree": 0}}, "RPBE against rev-vdW-DF2": {"on_each_member's_sign": {"agree": 3, "disagree": 0}, "on_each_pair's_order": {"agree": 3, "disagree": 0}, "mean_difference": 0.0233, "mean_absolute_difference_as_percent_of_the_mean_size": 1.5, "mean_absolute_difference_in_changes_between_members_as_percent_of_their_mean_size": 5.5}, "BEEF-vdW against rev-vdW-DF2": {"on_each_member's_sign": {"agree": 3, "disagree": 0}, "on_each_pair's_order": {"agree": 3, "disagree": 0}, "mean_difference": 0.1, "mean_absolute_difference_as_percent_of_the_mean_size": 4.8, "mean_absolute_difference_in_changes_between_members_as_percent_of_their_mean_size": 19.2}, "r²SCAN+rVV10 against rev-vdW-DF2": {"on_each_member's_sign": {"agree": 3, "disagree": 0}, "on_each_pair's_order": {"agree": 3, "disagree": 0}, "mean_difference": 0.357, "mean_absolute_difference_as_percent_of_the_mean_size": 14.3, "mean_absolute_difference_in_changes_between_members_as_percent_of_their_mean_size": 17.1}}}]}